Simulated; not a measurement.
{"formula": "AgInS2", "space_group": "R-3m", "property": "point defect", "of": {"defect": "interstitial Ag"}, "method": {"name": "HSE06 supercell at one k-point, with the atoms held where r²SCAN left them after a search in PBEsol, and corrected for its size", "program": "VASP 6.6.1, with our DFT code for the band gap and the permittivities, and pydefect 0.10.1 for the correction", "known_error": "This sort of defect wasn't checked systematically, but donors' levels deeper than 0.1 eV were 0.3 eV from measured ones on average, and anion vacancies' 0.5 eV."}, "notes": ["Where Ag has a partly filled d or f shell, its levels are less sure, since its structures and spins are r²SCAN's, and a hybrid too can misplace such a shell.", "Only its likeliest places were calculated, so a lower one may have been missed. Only the nearest neighbours are listed, so longer bonds may be left out.", "A shallow level's depth isn't the hybrid's own, since the model takes its mass and permittivity from the study in r²SCAN.", "The remaining notes are on the crystal's structure and ground state.", "The measured crystal that matches it was made under high pressure, and may be only metastable at normal pressure.", "A real form can lie above another if it is made at high pressure or temperature. DFT can also misrank two forms, as r²SCAN puts rutile above anatase, and hcp Co above bcc.", "r²SCAN puts Cu's and Ag's filled d levels too high, so such a compound's gap is typically 0.6 to 1.1 eV too narrow, and can close."], "caution": "Some of these results are doubtful; see the notes after them.", "values": {"host_band_gap_eV": 0.91, "stable_charges": [1, 0], "transition_levels": [{"charges": "+1/0", "above_valence_band_eV": 0.9, "below_conduction_band_eV": 0.01, "kind": "shallow donor"}]}, "structure": {"cell": {"a": 3.787, "c": 19.266}, "sites": [["Ag", "3a", 0, 0, 0], ["In", "3b", 0, 0, 0.5], ["S", "6c", 0, 0, 0.2442]], "relaxed_in": "r²SCAN", "starting_structure": "a calculated one from the Materials Project"}, "ground_state": {"method": "r²SCAN", "program": "our DFT code", "energy_above_hull_meV_per_atom": 44, "magnetic_order": "none"}, "notes_on_the_results": {"notes": ["Charges from +3 to −1 were calculated, in a supercell of 48 atoms whose images lie 10.2 Å apart. There, at one mean-value k-point, away from Γ, VASP relaxed ten defect structures with PBEsol, and then, with r²SCAN, the best at each charge that the defect held. A relaxation stops, often at its first step in the second functional, once it is predicted to gain under 4 meV more in the first or 8 meV in the second, and that gain is counted. One that runs out of steps may have up to 50 meV left. The size correction (after Kumagai and Oba) uses a static permittivity of 17 to 28 by axis. Across a direct gap of only 0.43 eV that permittivity may be too large, and so the correction too small.", "VASP then ran HSE06 on two of the defect's structures and on the perfect cell, with the atoms held. Those are the states that were stable in r²SCAN or might become so, and the hybrid hasn't tested any other charge. The valence-band top is the perfect cell's highest level, moved by r²SCAN's step from its k-point to the true top, and the gap of 0.9 eV is HSE06's by our DFT code.", "As the Fermi level rises through the gap, the defect's charge goes from +1 to 0. (+1/0) is shallow: no deeper state of its electron was found, and a hydrogen-like model with a calculated band mass of 0.43 free-electron masses binds it by roughly 0.01 eV. No negative state was found to be stable in the gap.", "Counting from the valence-band top, the study from r²SCAN's energies, in the same gap, has (+1/0) shallow, about 0.01 eV from the conduction-band bottom by a hydrogen-like model.", "At a charge of +1, it has 3 S at 2.44 to 2.49 Å and 3 Ag at 2.85 to 2.93 Å, and one Ag atom has moved 1.5 Å away from it.", "In HSE06 some of the charge is in a band at a charge of 0, so that state is left out.", "These further numbers aren't settled. A state at a charge of 0 isn't counted, since some of the charge is in a band. If it is counted, then by HSE06's own states, at +1 and 0, (+1/0) lies 0.68 eV inside the conduction band. The energy of so spread an electron depends on the cell. At its one k-point, the perfect crystal's lowest empty level lies 0.63 eV above the conduction-band bottom, and the electron gains up to 0.14 eV by exchange with itself.", "The remaining notes are on the crystal's structure and ground state.", "The crystal lies 44 meV per atom above another structure of this formula, a measured one (COD 1509402) in space group I-42d."]}, "run_times": {"this_property": ["Our DFT code, r²SCAN single point (4 atoms, 108 k-points): 2 s on 4 vCPUs (AMD EPYC).", "Our DFT code, HSE06 single point with band energies (4 atoms, 196 k-points, bands at 2 k-points): 20 s on 16 vCPUs (AMD EPYC).", "Our DFT code, HSE06 single point (4 atoms, 196 k-points): 10 s on 16 vCPUs (AMD EPYC).", "Our DFT code, r²SCAN single point with band energies (4 atoms, 256 k-points, bands at 4 k-points): 3 s on 4 vCPUs (AMD EPYC).", "Our DFT code, r²SCAN DFPT Γ-point phonons, permittivity and Born charges with their ground state (4 atoms, 500 k-points, 2,916-point k-mesh for the density and further k-points of its own for the field's response): 32 s on 16 vCPUs (AMD EPYC).", "pydefect, finite-size charge corrections, 11 runs: 2 to 3 s each on 4 vCPUs, summing to 27 s.", "Its runs, timed or not, include those on the perfect crystal, and the semilocal search for the defect's structures."]}}